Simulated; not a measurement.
{"formula": "BaPdAuZn", "space_group": "R3m", "property": "plasma frequency and Fermi velocity", "method": {"name": "r²SCAN", "program": "The DFT code and BoltzTraP2 26.3.1", "known_error": "In our tests on 28 metals, its plasma frequencies missed the measured ones by 13% in the median and were mostly too high, most of all in the magnets Fe and FeSn, at 1.7 and 2.6 times the measured."}, "notes": ["BoltzTraP2 interpolated the bands from 638 irreducible k-points. The sums over the Fermi surface are at 300 K, without spin–orbit coupling. The plasma frequency is Drude's, unscreened. All electrons are taken to have one mean free path λ, which isn't calculated. Correlations that make electrons heavier are left out."], "structure": {"cell": {"a": 4.495, "c": 16.758}, "sites": [["Ba", "3a", 0, 0, 0], ["Pd", "3a", 0, 0, 0.1976], ["Au", "3a", 0, 0, 0.8004], ["Zn", "3a", 0, 0, 0.5081]], "relaxed_in": "r²SCAN", "starting_structure": "a calculated one from the Alexandria database"}, "values": {"plasma_frequency_eV": 4.24, "rms_fermi_velocity_1e5_m_per_s": 7.48, "resistivity_times_mean_free_path_1e-16_ohm_m2": 21.7, "lowest_plasma_frequency_eV": 2.35, "highest_plasma_frequency_eV": 4.93, "resistivity_times_mean_free_path_along_best_axis_1e-16_ohm_m2": 17.1, "resistivity_times_mean_free_path_along_worst_axis_1e-16_ohm_m2": 47.1}, "ground_state": {"method": "r²SCAN", "program": "dft", "energy_above_hull_meV_per_atom": 70, "magnetic_order": "none"}, "notes_on_the_results": {"notes": ["The plasma frequency is 4.93 eV in the ab plane and 2.35 along c, with a root mean square of 4.24. On their own k-mesh, these sums have 0.30 states per eV and atom at the Fermi level.", "The resistivity times λ is 17.1 × 10⁻¹⁶ Ω m² in the ab plane and 47.1 along c, with a harmonic mean of 21.7."]}, "run_times": {"this_property": ["r²SCAN single point with band energies, 4 runs (4 atoms, 500 k-points): from 14 s (bands at 98 k-points) to 25 s (bands at 320 k-points) on 4 vCPUs (AMD EPYC), summing to 76 s.", "r²SCAN single point with band energies (4 atoms, 500 k-points, bands at 638 k-points): 10 s on 16 vCPUs (AMD EPYC).", "BoltzTraP2, band interpolation and Boltzmann transport, 3 runs (4 atoms, 3 bands): from 9 s (98 irreducible k-points) to 13 s (638 irreducible k-points) on 4 vCPUs (AMD EPYC), summing to 31 s.", "Together these used 9.8 vCPU-minutes."]}}